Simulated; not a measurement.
{"fragment": "CH3", "formula": "CH3", "covered_by": "Me-amd*, 5 in the cell, or 3.1 a nm²", "abbreviations": {"Me-amd": "N,N'-dimethylacetamidinate, C4H9N2"}, "face": "Ru(0001)", "about": "Part of a network of reactions for the thermal atomic layer deposition of Ru on itself. The slab was cut from the crystal at rev-vdW-DF2's lattice (a = 2.711, c = 4.276 Å), and is 6.4 Å thick, with its lowest 50% of atoms held. In rev-vdW-DF2's tests of this slab with Cl, CO and an adatom, a finer k-mesh than the energies' moved an energy of adsorption by up to 0.01 eV (0.5%), a wider cell (where the site was the same) by 0.01 eV (0.6%), and more held layers by 0.07 eV (3.3%), where the percentages are of those energies' mean size.", "method": "Plane-wave PAW DFT in our DFT code. rev-vdW-DF2 made the structures and vibrations, from starts that learned potentials proposed, and r²SCAN+rVV10, optB88-vdW and RPBE are single points on those structures. optB88-vdW is close kin to rev-vdW-DF2, so their agreement shows little. RPBE has no dispersion, so it binds large fragments too weakly, to the slab and to each other. A star marks what is adsorbed. Energies are electronic, with no zero-point energy unless they say so. PET-MAD ran with D3 dispersion. The slab is Ru100, with its lowest 50 atoms held, in a cell of 1.59 nm² by 25 Å, with a dipole correction. Its k-mesh is 2×2 shifted for structures and 3×3 shifted for energies, which are extrapolated from a Gaussian smearing of 0.2 eV. Each energy had a search for lower electronic states. rev-vdW-DF2's also tested for a magnet, and the other methods have spin only where it found one. In a bond or a structure the slab's atoms are marked (s) and the layer's (l), and z is from the slab's highest atom under the layer alone. Atoms count as bonded within 1.22 times the sum of their covalent radii plus 0.1 Å, and hollows of different stacking aren't told apart. Wavenumbers are with the slab held still, so by the reduced mass the stretch of a bond to one of its atoms is too low, by up to about half where that atom is much the lighter. The layer is held still too, so the stretch of a heavy atom's bond to one of its light atoms can be several times too low. The layer's copies are spectators, and whatever the equation names is added to them. Every structure has that same count, which stay whole on the slab but are arranged anew, and its energy is taken against the layer alone, as its own search arranged it, which needn't be the lowest way. What is added can squeeze the spectators into the rest of a small cell, which can cost more than on a wide face at this coverage. Only a metal atom that is added, bare or in a complex, may bond to spectators, and not if one of its ligands is their like. Any other bond to one counts as another species, and so as another step. Whether such a layer would form, or last at a process's temperature, isn't tested here.", "the_layer_alone_in_rev-vdW-DF2": {"copies_by_their_bonds": {"N to 1 Ru (×2)": 3, "N to 1 Ru; N to 2 Ru": 2}}, "known_errors": ["Against 9 binding energies of H, O and small molecules on Ru, Rh and Ir, derived from measurements, the mean absolute error was 0.33 eV (29% of the mean size) in rev-vdW-DF2, 0.49 (43%) in r²SCAN+rVV10, 0.33 (29%) in optB88-vdW and 0.29 (25%) in RPBE. In rev-vdW-DF2, all of them were too strong. RPBE's error is mostly that of NH₃ and two alkanes, which it binds too weakly or not at all. In rev-vdW-DF2, 7 differences between them of over 0.2 eV (0.61 on average) were 25% off, and 100% had the right sign. So rev-vdW-DF2 missed our pass mark (0.2 eV and 25%, with differences under 50% off and 85% right in sign). Trends between faces are barely tested. No measured case had a halogen, a precursor or a large ligand, or was on Mo or a compound.", "That check is of clean faces. Among spectators only two values were checked, water's binding among O on Ru and CO's barrier to burning among O on Rh (with 0.44 of a layer, against the measured 0.5), and the mean absolute error was 0.18 eV (20% of the mean size) in rev-vdW-DF2, 0.33 (37%) in r²SCAN+rVV10, 0.18 (21%) in optB88-vdW and 0.27 (30%) in RPBE. These are too few for a pass.", "A lower arrangement may exist. A fragment that is no step's reactant has seldom had such a start.", "Of 161 random states and tops on covered faces, a search twice as long from another seed found one lower by over 0.1 eV for 29 (18%), by 1.12 eV at most, and only a higher one for 25. It found one for 1 of the 2 that had none.", "In 14 random cases with no spin in the narrower cells, VASP's r²SCAN+rVV10 gave the saddles' heights over their two ends within 0.008 eV of this program's on average (1.0% of their mean size), and 0.04 eV at worst."], "search": "The learned potential PET-MAD relaxed 73 starts, and then 32 changes to the lowest. Some were set aside, as a spectator broke up (22 starts). Another learned potential relaxed the lowest again. DFT relaxed 4 of the proposed structures.", "reaction": "CH3(g) → CH3*", "its_energy_eV": {"covered": {"rev-vdW-DF2": -1.89, "r²SCAN+rVV10": -1.86, "optB88-vdW": -1.72, "RPBE": -0.68, "range": "1.21 eV, 79% of their mean size (0.17 eV without RPBE)", "signs": "agree"}, "clean": {"rev-vdW-DF2": -2.48, "r²SCAN+rVV10": -2.46, "optB88-vdW": -2.33, "RPBE": -1.78}}, "rise_from_the_clean_face_eV": {"rev-vdW-DF2": 0.59, "r²SCAN+rVV10": 0.6, "optB88-vdW": 0.61, "RPBE": 1.11, "range": "0.52 eV, 71% of their mean size (0.02 eV without RPBE)", "signs": "agree"}, "in_rev-vdW-DF2": {"bonded": "C to 3 Ru", "bonded_on_the_clean_face": "C to 3 Ru", "bonds_to_the_slab_Å": {"C1–Ru(s)": [2.25, 2.26, 2.36]}, "own_bonds_Å": {"C1–H2": 1.11, "C1–H3": 1.13, "C1–H4": 1.12}, "bader_charge_e": -0.34, "bader_charges_e": {"C1": -0.38, "H2": 0.02, "H3": 0.01, "H4": 0.01}, "work_function_eV": {"the_layer_alone": 2.63, "with_it": 2.75}, "wavenumbers_cm-1": "226 293 397 399 509 544 1125 1283 1310 2691 2785 2871", "to_the_nearest_spectators_Å": ["H3–H(l) 2.03", "H4–H(l) 2.09", "H2–H(l) 2.15"], "structure_Å": "C1 0.00 0.00 1.61; H2 -0.07 -1.01 2.05; H3 -0.89 0.59 1.97; H4 0.90 0.50 2.05; Ru(s) 0.01 -1.63 -0.10; Ru(s) -1.33 0.66 -0.09; Ru(s) 1.33 0.66 -0.09; H(l) -2.13 -0.19 3.37; H(l) 1.45 2.02 3.37; H(l) 1.68 -1.14 3.29"}, "notes": ["Some of the clean face's values are from a cell of another width."], "run_times": ["a search for a fragment's layers with the learned potential PET-MAD (220 atoms): 5,787 s on 16 vCPUs (AMD EPYC).", "anneals by molecular dynamics, and relaxations with a learned potential, and not DFT (175 atoms): 136 s on one shared H100.", "relaxations with a learned potential, and not DFT, 2 runs (175 to 179 atoms): 2 to 3 s each on one shared H100.", "rev-vdW-DF2 relaxation of a slab in our DFT code, 8 runs (175 to 179 atoms): 212 to 2,081 s each on 16 vCPUs (AMD EPYC, Intel Xeon).", "rev-vdW-DF2 single point on a slab in our DFT code, with a search for lower electronic states, 3 runs (175 to 179 atoms): 58 to 1,568 s each on 16 vCPUs (AMD EPYC, Intel Xeon).", "a search for a fragment's poses with the learned potential PET-MAD (104 atoms): 128 s on 16 vCPUs (AMD EPYC).", "a search for a fragment's poses among spectators with the learned potential PET-MAD (179 atoms): 1,927 s on 16 vCPUs (Intel Xeon).", "r²SCAN+rVV10 single point on a slab in our DFT code, with a search for lower electronic states, 2 runs (175 to 179 atoms): 311 to 415 s each on 16 vCPUs (AMD EPYC).", "optB88-vdW single point on a slab in our DFT code, with a search for lower electronic states, 2 runs (175 to 179 atoms): 117 to 182 s each on 16 vCPUs (AMD EPYC, Intel Xeon).", "RPBE single point on a slab in our DFT code, with a search for lower electronic states, 2 runs (175 to 179 atoms): 86 to 119 s each on 16 vCPUs (AMD EPYC).", "rev-vdW-DF2 force constants of an adsorbate by finite differences in our DFT code (179 atoms): 1,840 s on 16 vCPUs (Intel Xeon)."]}